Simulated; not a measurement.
{"formula": "HgGa4As4Se", "space_group": "R3m", "property": "point defect", "of": {"defect": "C on As's site", "site": ["As", "3a", 0, 0, 0.8457]}, "method": {"name": "r²SCAN+rVV10 supercell at one k-point, searched from several starting structures in PBEsol, corrected for its size, and set against HSE06's band edges", "program": "VASP 6.6.1, with our DFT code for the band edges and the permittivity, and pydefect 0.10.1 for the correction", "known_error": "Twenty-four acceptors' levels were 0.26 eV from measured ones on average, and mostly too deep; formation energies were 0.5 eV off for Schottky and Frenkel pairs, nearly all in halides, and a like calculation of neutral oxygen vacancies was 0.8 eV off."}, "notes": ["Only the nearest neighbours are listed, so longer bonds may be left out.", "The remaining notes are on the crystal's structure and ground state.", "Without spin–orbit coupling, a narrow gap in r²SCAN+rVV10 of a compound of Sb, Te, Hg or Tl can be too wide as well as too narrow.", "With spin–orbit coupling a gap in r²SCAN+rVV10 is usually too narrow, so it needn't be nearer the real one than the gap without."], "values": {"host_band_gap_eV": 0.98, "stable_charges": [0, -1], "transition_levels": [{"charges": "0/-1", "above_valence_band_eV": 0.02, "below_conduction_band_eV": 0.96, "kind": "shallow acceptor"}], "formation_energy_with_fermi_level_at_valence_band_top_eV": {"0": 3.0, "-1": 3.02}, "formation_energy_with_fermi_level_in_mid_gap_eV": 2.53, "growth_for_these_energies": {"favours_the_defect": "most", "chemical_potentials_from_elements_at_0_K_eV": {"C": 0.0, "As": 0.0}, "in_equilibrium_with": ["the phases into which the crystal would decompose, in its place", "elemental As", "elemental C"]}}, "structure": {"cell": {"a": 4.026, "c": 50.365}, "sites": [["Hg", "3a", 0, 0, 0], ["Ga", "3a", 0, 0, 0.1949], ["Ga", "3a", 0, 0, 0.3992], ["Ga", "3a", 0, 0, 0.5925], ["Ga", "3a", 0, 0, 0.7971], ["As", "3a", 0, 0, 0.0503], ["As", "3a", 0, 0, 0.2436], ["As", "3a", 0, 0, 0.4479], ["As", "3a", 0, 0, 0.8457], ["Se", "3a", 0, 0, 0.6402]], "relaxed_in": "r²SCAN+rVV10", "starting_structure": "a calculated one, made by putting other elements into a structure from the Materials Project or the Crystallography Open Database and relaxing it with the learned potential PET-OMat"}, "ground_state": {"method": "r²SCAN+rVV10", "program": "our DFT code", "energy_above_hull_meV_per_atom": 17, "magnetic_order": "none"}, "notes_on_the_results": {"notes": ["Charges from +1 to −1 were calculated, in a supercell of 70 atoms whose images lie 10.7 Å apart. There, at one mean-value k-point, away from Γ, VASP relaxed ten defect structures with PBEsol, and then, with r²SCAN+rVV10, the best at each charge that the defect held. A relaxation stops, often at its first step in the second functional, once it is predicted to gain under 4 meV more in the first or 8 meV in the second, and that gain is counted. One that runs out of steps may have up to 50 meV left. The size correction (after Kumagai and Oba) uses a static permittivity of 14.7 to 15.8 by axis. Of three sites it is on the one that is lowest at a charge of −1, by 0.03 and 0.21 eV in PBEsol. Its other charges were started only there, and on another site its levels may differ. Of the four sites that As has, only three were calculated.", "Aligned by the mean electrostatic potential, HSE06's valence-band top lies 0.18 eV below r²SCAN+rVV10's, and its conduction-band bottom 0.26 eV above r²SCAN+rVV10's, whose gap is 0.55 eV with the supercell's settings. These values leave out spin–orbit coupling, which narrows the ground state's gap by 0.11 eV. Unless it is said below, a deep level stays put while those edges move, so its depth changes by that edge's shift.", "The level (0/−1) is shallow: no deeper state of its hole was found by a search that began in PBEsol, and a hydrogen-like model with a calculated band mass of 0.42 free-electron masses binds it by roughly 0.024 eV.", "At a charge of −1, it has 4 Ga at 2.05 Å, where As had 4 Ga at 2.46 Å.", "These energies put the crystal 17 meV per atom above its competing phases of other formulas, which is within the functional's error, so it is taken as level with them, which narrows the chemical potentials' range or fixes them."]}, "run_times": {"this_property": ["Our DFT code, r²SCAN single point, 2 runs (10 atoms): 11 s (49 k-points) and 15 s (196 k-points) on 4 vCPUs (AMD EPYC).", "Our DFT code, r²SCAN single point with band energies (10 atoms, 121 k-points, bands at 88 k-points): 20 s on 16 vCPUs (AMD EPYC).", "Our DFT code, r²SCAN single point with band energies (10 atoms, 121 k-points, bands at 3 k-points): 15 s on 4 vCPUs (AMD EPYC).", "Our DFT code, HSE06 single point (10 atoms, 100 k-points): 1.9 min on 16 vCPUs (AMD EPYC).", "Our DFT code, r²SCAN single point with band energies (10 atoms, 100 k-points, bands at 4 k-points): 12 s on 4 vCPUs (AMD EPYC).", "Our DFT code, r²SCAN DFPT Γ-point phonons, permittivity and Born charges with their ground state (10 atoms, 196 k-points, further k-points of its own for the field's response): 3.1 min on 16 vCPUs (AMD EPYC).", "pydefect, finite-size charge corrections, 9 runs: 2 to 3 s each on 4 vCPUs (AMD EPYC), summing to 20 s.", "Its runs, timed or not, include those on the perfect crystal, and any on an element, but not those behind its hull of competing phases."]}}